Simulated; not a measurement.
{"reaction": "B(OH)3 → B(OH)2 + OH", "what": "Loss of OH from trihydroxyborane as a radical, in the gas", "ligands": {"OH": "hydroxo"}, "about": "Each species is calculated as one uncharged molecule in vacuum, in its lowest form found, whatever its form in a real solid, liquid or vapour. Molecules are chosen to fill series, and some have never been made.", "series": ["Loss of OH from M(OH)3 as a radical, in the gas", "Loss of X from B(OH)2X as a radical, in the gas", "Loss of X from BX3 as a radical, in the gas", "Loss of OH from B(OH)2Z as a radical, in the gas", "Loss of OH from B(OH)Z2 as a radical, in the gas", "Loss of OH from B(OH)ₙMe₃₋ₙ as a radical, in the gas", "Loss of OH from B(OH)ₙF₃₋ₙ as a radical, in the gas", "Loss of OH from B(OH)ₙ(NMe2)₃₋ₙ as a radical, in the gas", "Loss of OH from B(OH)ₙCl₃₋ₙ as a radical, in the gas", "Loss of OH from B(OH)ₙ as a radical, in the gas"], "method": {"program": "Our DFT code, in Gaussian basis sets, with all electrons and scalar relativity (X2C).", "structures": "Shapes, conformers and spins were searched with the learned potential OrbMol-v2. The lowest few of each spin were then relaxed in PBE0-D3(BJ), which also gave the harmonic vibrations. That used x2c-TZVPPall on C and H, and the energies' basis on other atoms.", "energies": "Single points on those structures, each with a search for lower electronic states, in x2c-TZVPPall (quadruple zeta from K on) with added diffuse functions, and with no counterpoise correction. Open shells are unrestricted, and so is a singlet where that lowers it. Each species has the spin that is lowest in ωB97M-V, which is the main method. ωB97M(2) is a double hybrid.", "CCSD(T)": "On restricted Hartree–Fock orbitals, in x2c-TZVPPall, plus MP2's change on going to x2c-QZVPPall with added diffuse functions. Hf to Hg instead have cc-pwCVTZ-PP and cc-pwCVQZ-PP, with core potentials. The valence is correlated, with any shells just under it, and the rest is frozen. It isn't extrapolated to a complete basis.", "ωB97M-V in PySCF": "A repeat in a second code, PySCF, on the same structures, in def2-TZVPPD, which has core potentials beyond Kr and otherwise no relativity.", "thermal_terms": "An ideal gas at 1 bar, of rigid rotors with PBE0-D3(BJ)'s unscaled harmonic vibrations. The entropy of modes under about 100 cm⁻¹ is damped by Grimme's formula. Only one conformer counts, so entropies and free energies of floppy molecules are rough. All the methods share these terms, and the spin–orbit shift.", "charges_and_bond_orders": "Intrinsic charges and spin populations come from our DFT code's own form of intrinsic atomic orbitals, and bond orders are Wiberg–Mayer indices in similar orbitals.", "spin_orbit_coupling": "Only degenerate radicals' first-order lowering is counted, from their PBE0 orbitals, or for a free atom from our DFT code's built-in PBE atom."}, "check_against_measurements": "This reaction counts as unchecked, as the check had too few cases like it. On 36 measured main-group bond enthalpies (nearly all to H, halogens or alkyls, and none of them to Ga or In), ωB97M-V is off by a mean of 10 kJ/mol (3.1%), and passes the marks that were set beforehand.", "check_of_the_search": "Of 139 random reactions that were searched again, with 2.5 times the effort and other random starts, 0 of 263 species and 2 of 32 saddles came out over 4 kJ/mol lower. The largest fall in a barrier was 41 kJ/mol (13%). The reaction enthalpies moved by a mean of 0.1 kJ/mol (0.04%). That leaves out 1 whose repeat hadn't ended.", "products_less_reactants": {"enthalpy_at_298_K_kJ_per_mol": {"ωB97M-V": 617.7, "PBE0-D3(BJ)": 596.8, "r²SCAN-D4": 589.1, "ωB97M(2)": 615.5, "CCSD(T)": 613.5, "ωB97M-V in PySCF": 617.8}, "agreement": "The 6 values agree on its sign. They span 29 kJ/mol, or 5% of ωB97M-V's.", "its_parts_kJ_per_mol": {"ωB97M-V electronic energy": 635.0, "spin–orbit shift": -0.8, "PBE0-D3(BJ) zero-point energy": -23.9, "heating to 298 K": 7.4}, "PBE0-D3(BJ)_entropy_at_298_K_J_per_mol_K": 167, "ωB97M-V_Gibbs_energy_at_1_bar_kJ_per_mol": {"298 K": 568, "500 K": 534, "700 K": 500}, "D3(BJ)_dispersion's_part_of_PBE0's_value_kJ_per_mol": 2.5}, "the_broken_bond_in_PBE0-D3(BJ)": {"ligand": "OH", "distances_Å": {"B–O": 1.366}, "bond_order": 1.08, "relaxed_force_constant_N_per_m": 620, "ligand's_intrinsic_charge_e": -0.25, "ligand's_Bader_charge_e": -0.8, "electronic_energy_to_part_the_unrelaxed_fragments_kJ_per_mol": 620, "their_relaxation_afterwards_kJ_per_mol": {"the rest": -7, "the ligand": 0}}, "ceilings_on_the_rate": {"method": "A rough ceiling, as no path was searched: the equilibrium constant, times the rate at which the two products would rejoin if every collision of hard spheres 5 Å across did so, and at most kT/h. A barrier to rejoining, a change of spin or the need to line up makes the real rate lower, perhaps by powers of ten. It's the forward rate alone, in the high-pressure limit, so a small molecule at a reactor's pressure can be far slower, and a surface far faster. The rates aren't checked against measurements, and an error of 10 kJ/mol changes one 8-fold at 300 °C. The methods share their entropies, whose error can be tenfold too, and isn't in the spread.", "200 °C": {"log10_of_the_rate_per_s": {"ωB97M-V": -49.4, "PBE0-D3(BJ)": -47.1, "r²SCAN-D4": -46.2, "ωB97M(2)": -49.2, "CCSD(T)": -48.9}, "spread_across_methods_in_powers_of_ten": 3.2, "in_ωB97M-V": {"set_by": "the products' parting", "ΔH_kJ_per_mol": 619, "log10_of_the_prefactor_of_exp(−ΔH/RT)_per_s": 18.9}}, "300 °C": {"log10_of_the_rate_per_s": {"ωB97M-V": -37.5, "PBE0-D3(BJ)": -35.6, "r²SCAN-D4": -34.9, "ωB97M(2)": -37.3, "CCSD(T)": -37.1}, "spread_across_methods_in_powers_of_ten": 2.6, "in_ωB97M-V": {"set_by": "the products' parting", "ΔH_kJ_per_mol": 619, "log10_of_the_prefactor_of_exp(−ΔH/RT)_per_s": 18.9}}, "400 °C": {"log10_of_the_rate_per_s": {"ωB97M-V": -29.2, "PBE0-D3(BJ)": -27.5, "r²SCAN-D4": -27.0, "ωB97M(2)": -29.0, "CCSD(T)": -28.8}, "spread_across_methods_in_powers_of_ten": 2.2, "in_ωB97M-V": {"set_by": "the products' parting", "ΔH_kJ_per_mol": 619, "log10_of_the_prefactor_of_exp(−ΔH/RT)_per_s": 18.8}}}, "species": [{"species": "B(OH)3", "name": "trihydroxyborane", "formula": "H3BO3", "spin": "singlet", "starts_relaxed": {"by the learned potential": 32, "by DFT, until clearly higher": 3}, "in_PBE0-D3(BJ)": {"bonds_to_the_centre": [{"ligand": "OH", "count": 3, "distances_Å": {"B–O": 1.366}, "bond_order": 1.08, "relaxed_force_constant_N_per_m": 620, "ligand's_intrinsic_charge_e": -0.25}], "angles_degrees": {"O–B–O": [120]}, "centre's_charge_e": {"intrinsic": 0.74, "Bader": 2.39}, "dipole_moment_D": 0.0, "highest_filled_level_eV": -9.4, "orbital_gap_eV": 9.02, "zero_point_energy_kJ_per_mol": 129.8, "entropy_at_298_K_J_per_mol_K": 270, "strongest_harmonic_infrared_bands_[cm⁻¹,km/mol]": [[447, 301], [678, 82], [1021, 337], [1475, 858], [3918, 226]], "atoms_Å": "B 0.000 0.000 0.000; O 0.029 -0.942 0.989; H -0.231 -0.584 1.839; O 0.344 -0.340 -1.277; H 0.587 -1.264 -1.355; O -0.373 1.282 0.288; H -0.354 1.849 -0.484"}}, {"species": "B(OH)2", "name": "dihydroxoboron", "formula": "H2BO2", "spin": "doublet", "⟨S²⟩_in_ωB97M-V": 0.752, "starts_relaxed": {"by the learned potential": 32, "by DFT, until clearly higher": 4}, "in_PBE0-D3(BJ)": {"bonds_to_the_centre": [{"ligand": "OH", "count": 2, "distances_Å": {"B–O": 1.348}, "bond_order": 1.23, "relaxed_force_constant_N_per_m": 651, "ligand's_intrinsic_charge_e": -0.19}], "angles_degrees": {"O–B–O": [120]}, "centre's_charge_e": {"intrinsic": 0.38, "Bader": 1.62}, "centre's_intrinsic_spin_population": 0.88, "dipole_moment_D": 1.55, "highest_filled_level_eV": -5.85, "orbital_gap_eV": 4.39, "zero_point_energy_kJ_per_mol": 83.4, "entropy_at_298_K_J_per_mol_K": 253, "strongest_harmonic_infrared_bands_[cm⁻¹,km/mol]": [[542, 148], [945, 284], [1216, 169], [1472, 302], [3939, 286]], "atoms_Å": "B 0.000 0.000 0.000; O 0.240 -0.596 -1.185; H 0.555 0.009 -1.855; O -0.450 -0.720 1.047; H -0.586 -0.196 1.835"}}, {"species": "OH", "name": "hydroxyl radical", "formula": "HO", "smiles": "[OH]", "spin": "doublet", "⟨S²⟩_in_ωB97M-V": 0.753}], "run_times": ["search over shapes, conformers and spins, with the learned potential OrbMol-v2, 3 runs (2 to 7 atoms): 14 to 20 s each on 4 vCPUs (AMD EPYC, Intel Xeon).", "PBE0-D3(BJ) relaxations and vibrations, in our DFT code, 3 runs (2 to 7 atoms): 5 to 50 s each on 4 vCPUs (AMD EPYC).", "single points in four functionals, with PBE0's charges and bond orders, in our DFT code, 3 runs (2 to 7 atoms): 8 to 39 s each on 4 vCPUs (AMD EPYC).", "CCSD(T) in a triple-zeta basis, and MP2 in a quadruple-zeta one, in our DFT code (7 atoms): 15 s on 8 vCPUs (AMD EPYC).", "CCSD(T) in a triple-zeta basis, and MP2 in a quadruple-zeta one, in our DFT code, 2 runs (2 to 5 atoms): 3 to 17 s each on 4 vCPUs (AMD EPYC).", "PBE0-D3(BJ) single points of the two unrelaxed fragments, in our DFT code (5 atoms): 4 s on 4 vCPUs (AMD EPYC)."]}